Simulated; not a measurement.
{"formula": "Ba8As5F", "space_group": "I-4", "property": "Seebeck coefficient against doping and temperature", "of": {"carriers": "holes"}, "method": {"name": "Boltzmann equation at a constant relaxation time, on r²SCAN's bands with spin–orbit coupling and without rVV10", "program": "The DFT code and BoltzTraP2 26.3.1", "known_error": "In our only tests with gaps over 1 eV in r²SCAN, on three oxides and TiCoSb, whose gaps reach 2.2 eV, it fell short of all 14 measured coefficients, typically by a third."}, "notes": ["Each mass is that of one parabolic band with as many holes and the same conductivity or Seebeck coefficient. Those are of the holes alone, and count the undoped crystal's own among them.", "The values without an axis are for grains of all orientations side by side.", "While one sign of carrier conducts, the coefficient depends on how the relaxation time changes with energy, and not on its length. The second set of values has scattering in proportion to the density of states, which in doped crystals missed measurements by more, nearly always falling short, and sometimes had the wrong sign.", "The highest power factor is sought among the dopings of 10¹⁷ to 10²¹ per cm³ that give the coefficient the carriers' own sign, and leave the Fermi level within 0.5 eV of the gap.", "Doping only moves the Fermi level in the static crystal's bands, which is crude at 10²¹ per cm³. Phonon drag and polarons are left out, and whether the crystal can be so doped or so heated isn't calculated.", "The remaining notes are on the crystal's structure and ground state.", "The gap in r²SCAN+rVV10 is typically 20 to 30% too narrow, by our tests."], "caution": "Some of these results are doubtful; see the notes after them.", "values": {"net_doping_per_cm3": [1e+18, 1e+19, 1e+20, 1e+21], "seebeck_coefficient_microvolt_per_K": {"300 K": [514, 319, 148, 43], "600 K": [629, 431, 241, 87], "900 K": [620, 497, 302, 125]}, "seebeck_coefficient_with_scattering_by_density_of_states_microvolt_per_K": {"300 K": [446, 251, 78, -36], "600 K": [548, 350, 159, -3], "900 K": [412, 416, 222, 40]}, "seebeck_coefficient_by_axis_microvolt_per_K": {"a": {"300 K": [512, 318, 147, 42], "600 K": [627, 430, 240, 85], "900 K": [648, 495, 300, 122]}, "c": {"300 K": [517, 322, 150, 46], "600 K": [632, 435, 245, 91], "900 K": [557, 500, 307, 130]}}, "conductivity_over_relaxation_time_1e18_per_ohm_m_s": {"300 K": [0.032, 0.31, 2.8, 14], "600 K": [0.02, 0.19, 1.8, 10], "900 K": [0.012, 0.12, 1.1, 7.6]}, "conductivity_over_relaxation_time_by_axis_1e18_per_ohm_m_s": {"a": {"300 K": [0.035, 0.34, 3.0, 14], "600 K": [0.021, 0.21, 1.9, 11], "900 K": [0.013, 0.12, 1.2, 8.0]}, "c": {"300 K": [0.026, 0.26, 2.4, 12], "600 K": [0.017, 0.17, 1.5, 9.1], "900 K": [0.011, 0.1, 0.96, 6.8]}}, "undoped_seebeck_coefficient_microvolt_per_K": {"600 K": -386, "900 K": -358}, "undoped_seebeck_coefficient_with_scattering_by_density_of_states_microvolt_per_K": {"600 K": -767, "900 K": -554}, "undoped_seebeck_coefficient_by_axis_microvolt_per_K": {"a": {"600 K": -66, "900 K": -183}, "c": {"600 K": -692, "900 K": -526}}, "undoped_conductivity_over_relaxation_time_1e18_per_ohm_m_s": {"600 K": 8.5e-05, "900 K": 0.0059}, "undoped_conductivity_over_relaxation_time_by_axis_1e18_per_ohm_m_s": {"a": {"600 K": 6.3e-05, "900 K": 0.0043}, "c": {"600 K": 0.00013, "900 K": 0.0091}}, "undoped_carriers_of_each_sign_per_cm3": {"600 K": 1300000000000000.0, "900 K": 1.3e+17}, "fermi_level_below_the_valence_band_top_eV": {"300 K": [-0.09, -0.03, 0.05, 0.18], "600 K": [-0.26, -0.14, -0.01, 0.14], "900 K": [-0.46, -0.29, -0.1, 0.1]}, "conductivity_mass_in_electron_masses": {"300 K": [0.89, 0.9, 1.0, 2.1], "600 K": [1.4, 1.5, 1.6, 2.7], "900 K": [2.4, 2.4, 2.6, 3.7]}, "seebeck_mass_in_electron_masses": {"300 K": [1.2, 1.2, 1.3, 1.4], "600 K": [1.4, 1.4, 1.5, 1.5], "900 K": [1.6, 1.6, 1.6, 1.6]}, "highest_power_factor_over_relaxation_time_1e10_W_per_m_K2_s": {"300 K": 6.1, "600 K": 12, "900 K": 14}, "doping_at_that_power_factor_per_cm3": {"300 K": 1e+20, "600 K": 3e+20, "900 K": 4e+20}, "seebeck_coefficient_at_that_power_factor_microvolt_per_K": {"300 K": 136, "600 K": 171, "900 K": 186}, "gap_of_these_bands_eV": 1.13}, "structure": {"cell": {"a": 9.773, "c": 9.941}, "sites": [["Ba", "8g", 0.0672, 0.1889, 0.3039], ["Ba", "8g", 0.0714, 0.3142, 0.9306], ["As", "2a", 0, 0, 0], ["As", "8g", 0.1263, 0.2475, 0.621], ["F", "2c", 0, 0.5, 0.25]], "relaxed_in": "r²SCAN+rVV10", "starting_structure": "a calculated one from the Alexandria database"}, "ground_state": {"method": "r²SCAN+rVV10", "program": "dft", "energy_above_hull_meV_per_atom": 36, "magnetic_order": "none"}, "notes_on_the_results": {"notes": ["The undoped crystal's own electrons and holes change the coefficient by 10 μV/K or more up to 10¹⁸ per cm³ at 900 K, and the second set's often at heavier doping and lower temperature too. Those values hang on the gap, and on giving electrons and holes the same relaxation time. r²SCAN usually makes a gap too narrow. HSE06 gives these bands a gap of 1.40 eV.", "The bands have a gap of 1.13 eV, against a gap of 1.19 eV without spin–orbit coupling.", "Within 0.3 eV of their top, the valence bands have maxima at Γ (one valley), at Γ (one valley, 0.04 eV lower), at Γ (one valley, 0.23 eV lower), at a point near k = (0.42, 0.08, 0) (4 valleys, in one spin–orbit branch, 0.27 eV lower) and further off at other points. Here k is in the reciprocal axes of the conventional cell. Valleys with a barrier of under 15 meV between them count as one. Where the coupling parts the spins, a valley that is named for a point may lie beside it. Where two bands cross, the interpolation can make the crossing look like a valley.", "The sums count the calculated bands' states within 1.2 eV of the band edges, with BoltzTraP2's limit on the Fermi function's argument (fd._FD_XMAX) set to 60. For the second set, our script finds the mean squared velocity at each energy in bins of 0.005 meV, on up to eight randomly shifted k-meshes.", "BoltzTraP2 interpolated the bands from 82 k-points that symmetry leaves distinct, and misses further points near the edges by about 2 meV. As a check, the sums were repeated with those further points in the interpolation, with other random shifts. That changes the given tables of Seebeck coefficients and conductivities by 4% or less, with a coefficient's size taken as at least 86 μV/K and at most 500.", "The undoped values hang on the gap, and the coefficient above all on the assumption that electrons and holes have the same relaxation time. At 600 K they hold only for a perfect crystal, since a real one's defects can outnumber so few carriers. At 300 K so few carriers cross the gap that they aren't given."]}, "run_times": {"this_property": ["r²SCAN single point, 2 runs (14 atoms): 15 s (3×3×3 k-mesh) and 28 s (96 k-points) on 4 vCPUs (AMD EPYC).", "r²SCAN single point with band energies (14 atoms, 3×3×3 k-mesh, bands at 34 k-points): 16 s on 16 vCPUs (AMD EPYC).", "r²SCAN single point with band energies (14 atoms, 3×3×3 k-mesh, bands at 3 k-points): 16 s on 4 vCPUs (AMD EPYC).", "r²SCAN+SOC single point with band energies, 3 runs (14 atoms, 3×3×3 k-mesh): from 17 s (bands at 18 k-points) to 51 s (bands at 54 k-points) on 16 vCPUs (AMD EPYC), summing to 1.9 min.", "BoltzTraP2, band interpolation and Boltzmann transport, 2 runs (14 atoms, 38 bands): 20 s (102 irreducible k-points) and 22 s (82 irreducible k-points) on 4 vCPUs (AMD EPYC).", "BoltzTraP2, band interpolation and search for valleys (14 atoms, 38 bands, 82 irreducible k-points): 3 s on 4 vCPUs (AMD EPYC).", "Together these used 41 vCPU-minutes."]}}